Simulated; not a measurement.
{"formula": "La2Sc2Mg15", "space_group": "R-3m", "property": "magnetic ground state among collinear orders", "method": {"name": "r²SCAN", "program": "dft", "known_error": "On metals with no moment on V to Ni or in an f shell in our tests, it told rightly whether a magnet has a net moment or is an antiferromagnet in 4 of 7, gave moments to 7 of 18 that have no magnetic order, and made weak magnets' moments several times too large. Its competing phases and elements may have used any of our builds. Put on one zero, their energies agreed within 0.13 meV per atom in nine of ten, but about one magnetic run in fifty ended in another state."}, "notes": ["The moments are spins alone, and a site's is that within a sphere whose radius is about 0.4 of its atom's shortest bond.", "The polarisation is averaged over about 0.1 eV.", "r²SCAN can give a metal moments that are too large, or that the real one lacks, and can choose the wrong order."], "caution": "Some of these results are doubtful; see the notes after them.", "structure": {"cell": {"a": 10.453, "c": 15.184}, "sites": [["La", "6c", 0, 0, 0.332], ["Sc", "6c", 0, 0, 0.0984], ["Mg", "9d", 0.5, 0, 0.5], ["Mg", "18f", 0.293, 0, 0], ["Mg", "18h", 0.1645, 0.8355, 0.4824]], "relaxed_in": "r²SCAN", "starting_structure": "a calculated one from the Alexandria database"}, "values": {"magnetic_order": "ferromagnetic", "kind_of_order_is_decided_in_this_method": false, "net_moment_μB_per_formula_unit": 1.51, "magnetisation_T": 0.037, "site_moments_μB": {"Sc": 0.4}, "spin_polarisation_at_fermi_level_percent": 7, "list_of_orders": [{"order": "spins opposed in 1/3 of the Sc–Sc pairs at 6.38 Å", "energy_meV_per_magnetic_atom": -0.8}, {"order": "parallel spins", "energy_meV_per_magnetic_atom": 0}, {"order": "spins opposed in 2/3 of the Sc–Sc pairs at 6.38 Å", "energy_meV_per_magnetic_atom": 2.4}, {"order": "spins opposed in all of the Sc–Sc pairs at 6.38 Å", "energy_meV_per_magnetic_atom": 2.7}]}, "ground_state": {"method": "r²SCAN", "program": "dft", "energy_above_hull_meV_per_atom": 40}, "notes_on_the_results": {"notes": ["By their coarse meshes of k-points, the list's energies can be several meV off.", "The magnetic order is undecided, since the lowest states are too close to rank with confidence. One of them has opposed spins and no net moment, and the values are for another.", "This is the lowest state found from nine collinear starts. The list's distances and energies, per Sc, are from rougher runs with fewer k-points, on the structure relaxed from parallel spins. With the full k-points, and relaxed only where that promised a gain, the best other state lies 0.3 meV per Sc higher. The list leaves out the state without moments, which lies at +43."]}}